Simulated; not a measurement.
{"formula": "Hf3Ge2", "space_group": "P4/mbm", "property": "relaxed structure and ground state", "method": {"name": "PBE", "program": "dft", "in_general": "The crystal is relaxed with density functional theory in a plane-wave PAW code, using PBE, a GGA functional, with spin. DFT starts from a learned potential's guess (PET-MAD or PET-OMat) where that lies near the starting structure, and from the starting structure too where the guess goes far. A few collinear magnetic orders are tried wherever a moment survives, and the relaxation keeps the starting symmetry unless such an order lowers it. All this is at 0 K, for perfectly ordered crystals, without zero-point energy, spin–orbit coupling, a Hubbard U or long-range dispersion forces."}, "values": {"volume_Å3_per_atom": 19.02, "density_g_per_cm3": 11.89, "formation_energy_eV_per_atom": -0.69, "band_gap_eV": 0.0, "magnetic_order": "none"}, "structure": {"cell": {"a": 7.165, "c": 3.705}, "sites": [["Hf", "2a", 0, 0, 0], ["Hf", "4h", 0.1699, 0.6699, 0.5], ["Ge", "4g", 0.369, 0.869, 0]], "relaxed_in": "PBE", "starting_structure": "a calculated one from the Materials Project", "before_relaxation": {"space_group": "P4/mbm", "cell": {"a": 7.1, "c": 3.701}, "sites": [["Hf", "2a", 0, 0, 0], ["Hf", "4h", 0.17, 0.67, 0.5], ["Ge", "4g", 0.3695, 0.8695, 0]]}}, "notes_on_the_results": {"notes": ["Relaxed Hf₃Ge₂: space group P4/mbm, 10 atoms in the primitive cell, 19.02 Å³ per atom, 11.89 g/cm³", "Neighbours: Hf1 has 4 Ge at 2.81 Å and 10 Hf (8 at 3.24 and 2 at 3.71 Å). Hf2 has 6 Ge (2 at 2.74 and 4 at 2.86 Å) and 5 Hf (4 at 3.24 and 1 at 3.44 Å). Ge has 1 Ge at 2.65 Å and 8 Hf (2 at 2.74, 2 at 2.81 and 4 at 2.86 Å).", "Formation energy: −0.690 eV per atom, from hcp Hf (space group P6_3/mmc) and Ge (space group Fd-3m).", "Magnetism: no moments. No lower state came from starting with parallel spins.", "Band gap (PBE): none, so it is a metal. The density of states at the Fermi level, averaged over about 0.1 eV, is 0.71 per eV per atom."]}, "run_times": {"this_calculation": ["PBE single point, 5 runs (10 atoms): from 5 s (160 k-points, light settings) to 11 s (160 k-points, spin-polarised, light settings) on 4 vCPUs (AMD EPYC), summing to 46 s.", "PBE relaxation (10 atoms, 192 k-points, 5 steps): 11 s on 4 vCPUs (AMD EPYC).", "PBE single point with band energies (10 atoms, 224 k-points, bands at 138 k-points): 19 s on 4 vCPUs (AMD EPYC).", "Together these used 5.1 vCPU-minutes."]}}